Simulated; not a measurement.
{"formula": "Rb3NpO4", "space_group": "P2/c", "property": "magnetic ground state among collinear orders", "method": {"name": "r²SCAN", "program": "dft", "known_error": "On compounds of Ce, Yb and the actinides in our tests, it told rightly whether a magnet has a net moment or is an antiferromagnet in 29 of 41, and gave moments to 30 of 43 that have no magnetic order."}, "notes": ["The moments are spins alone, and a site's is that within a sphere whose radius is about 0.4 of its atom's shortest bond.", "A label such as O1 counts that element's sites, in the structure's order.", "The values with spin–orbit coupling rest on a further run, with no atom moved and the spins started along c. All the others leave it out. A small change in an actinide's spin doesn't show that the coupling matters little.", "A partly filled 5f shell has several states in r²SCAN, and a calculation can end in one that is up to 0.1 eV per atom above the lowest, with another gap and another ranking of the magnetic orders.", "The moments on neptunium are the spins alone, without the orbital moment, which opposes the spin and is usually as large or larger. The real moments on neptunium, and their order, may be quite different, or they may vanish.", "r²SCAN puts the filled 5f levels of neptunium too high and the empty ones too low, so the real gap may be much wider than r²SCAN's, as it was by 1.5 to 2 eV in our tests of three dioxides."], "caution": "Some of these results are doubtful; see the notes after them.", "structure": {"cell": {"a": 6.869, "b": 7.744, "c": 6.37, "beta": 108.97}, "sites": [["Rb", "2e", 0, 0.1168, 0.25], ["Rb", "2e", 0, 0.6387, 0.25], ["Rb", "2f", 0.5, 0.388, 0.25], ["Np", "2f", 0.5, 0.8926, 0.25], ["O", "4g", 0.3018, 0.2936, 0.5742], ["O", "4g", 0.3268, 0.084, 0.017]], "relaxed_in": "r²SCAN", "starting_structure": "a calculated one from the Alexandria database"}, "values": {"magnetic_order": "ferromagnetic", "kind_of_order_is_decided_in_this_method": false, "net_moment_μB_per_formula_unit": 2.0, "magnetisation_T": 0.15, "site_moments_μB": {"Np": 1.78, "O1": -0.06, "O2": -0.05}, "with_spin_orbit": {"sizes_of_spin_moments_μB": {"Np": 1.65}, "net_spin_moment_μB_per_formula_unit": 1.87}, "without_it_on_the_same_k_points": {"sizes_of_spin_moments_μB": {"Np": 1.78}, "net_spin_moment_μB_per_formula_unit": 2.0}, "list_of_orders": [{"order": "spins opposed in none of the Np–Np pairs at 3.59 Å, none at 6.77 Å and half at 6.87 Å", "energy_meV_per_magnetic_atom": 0.0}, {"order": "parallel spins", "energy_meV_per_magnetic_atom": 0}, {"order": "spins opposed in none of the Np–Np pairs at 3.59 Å, all at 6.77 Å and half at 6.87 Å", "energy_meV_per_magnetic_atom": 0.0}, {"order": "spins opposed in none of the Np–Np pairs at 3.59 Å, all at 6.77 Å and all at 6.87 Å", "energy_meV_per_magnetic_atom": 0.0}, {"order": "spins opposed in all of the Np–Np pairs at 3.59 Å, none at 6.77 Å and half at 6.87 Å", "energy_meV_per_magnetic_atom": 13.5}]}, "ground_state": {"method": "r²SCAN", "program": "dft", "energy_above_hull_meV_per_atom": 0}, "notes_on_the_results": {"notes": ["By their coarse meshes of k-points, the list's energies can be several meV off.", "The magnetic order is undecided, since the lowest states are too close to rank with confidence. One of them has opposed spins and no net moment, and the values are for another.", "This is the lowest state found from 12 collinear starts. The list's distances and energies, per Np, are from rougher runs with fewer k-points, on the structure relaxed from parallel spins. With the full k-points, and relaxed only where that promised a gain, the best other state lies within 0.1 meV per Np of it. The list leaves out further states, from +3.2 up."]}}